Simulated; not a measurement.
{"formula": "Na3PmAc2Te6", "space_group": "C2/m", "property": "effective masses", "method": {"name": "r²SCAN+rVV10 without spin–orbit coupling or phonons, as the bare bands' conductivity masses, averaged over each edge's carriers at 300 K", "program": "Our DFT code and BoltzTraP2 26.3.1", "known_error": "We have no test with 4f electrons in the core, and in our tests against HSE06 with spin–orbit coupling, r²SCAN's mean masses were 8% off for the electrons of 12 semiconductors and 13% off for the holes of nine, which were mostly too light."}, "notes": ["A carrier's mass is the harmonic mean over directions.", "The distance to the next band is the least at one k-point, among the states within 0.1 eV of the edge.", "Spin–orbit coupling on its heavy atoms can change the masses markedly.", "Real 4f levels, which are left out, can lie within the gap, and then take the place of a band edge.", "Coordinates of k are in the reciprocal axes of the conventional cell.", "The remaining notes are on the crystal's structure and ground state.", "Pm is calculated as trivalent, with its 4f electrons held in the core, so their moment and levels are left out. Its PAW file is pslibrary's, regenerated with an added f projector that was set by agreement with VASP.", "The gap in r²SCAN+rVV10 is typically 20 to 30% too narrow, by our tests.", "With spin–orbit coupling a gap in r²SCAN+rVV10 is usually too narrow, so it needn't be nearer the real one than the gap without.", "The ground state's values with spin–orbit coupling are our DFT code's without it, plus the changes that VASP finds in r²SCAN, since our DFT code can't add it with our PAW files that hold 4f electrons in the core."], "caution": "The crystal's structure or ground state is in some doubt; see the notes after the results.", "structure": {"cell": {"a": 20.059, "b": 4.662, "c": 9.195, "beta": 101.95}, "sites": [["Na", "2a", 0, 0, 0], ["Na", "4i", 0.3328, 0, 0.6666], ["Pm", "2c", 0, 0, 0.5], ["Ac", "4i", 0.3351, 0, 0.1708], ["Te", "4i", 0.162, 0, 0.5738], ["Te", "4i", 0.1655, 0, 0.0861], ["Te", "4i", 0.4974, 0, 0.7365]], "relaxed_in": "r²SCAN+rVV10", "starting_structure": "a calculated one from the Alexandria database"}, "values": {"electron_mass_mₑ": 0.47, "electron_masses_by_direction_mₑ": {"along b": 0.41, "at 26° from the normal to the ab plane": 0.46, "at 4° from [10−1]": 0.56}, "electron_density_of_states_mass_mₑ": 1.1, "effective_density_of_conduction_states_at_300_K_per_cm3": 2.7e+19, "conduction_bottom_at": "zone-boundary point k = (1, 0, 0)", "distance_to_the_next_conduction_band_eV": 0.33, "hole_mass_mₑ": 0.95, "hole_masses_by_direction_mₑ": {"at 20° from [10−1]": 0.49, "along b": 1.8, "at 22° from [101]": 1.9}, "hole_density_of_states_mass_mₑ": 2.3, "effective_density_of_valence_states_at_300_K_per_cm3": 8.6e+19, "valence_top_at": "near k = (0, 0.06, 0)", "distance_to_the_next_valence_band_eV": 0.0}, "ground_state": {"method": "r²SCAN+rVV10", "program": "our DFT code", "energy_above_hull_meV_per_atom": 7, "magnetic_order_without_4f_moments": "none"}, "notes_on_the_results": {"notes": ["The remaining notes are on the crystal's structure and ground state.", "The ground state's band edges weren't searched for again with spin–orbit coupling, so its gap with that may be too wide."]}, "run_times": {"this_property": ["Our DFT code, r²SCAN+rVV10 single point with band energies, 6 runs (12 atoms, 25 k-points): from 20 s (bands at 46 k-points) to 2.0 min (bands at 320 k-points) on 16 vCPUs (Intel Xeon), summing to 7.5 min.", "Our DFT code, r²SCAN+rVV10 single point with band energies (12 atoms, 25 k-points, bands at 1 k-point): 45 s on 4 vCPUs (Intel Xeon).", "BoltzTraP2, band interpolation and Boltzmann transport (12 atoms, 6 bands, 808 irreducible k-points): 35 s on 4 vCPUs (AMD EPYC).", "Together these used 2.1 vCPU-hours."]}}